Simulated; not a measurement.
{"material": "amorphous SiO₂/largely crystalline HfO₂ with an oxide layer of 75% Tl and 25% Ti", "family": "dipole layers between amorphous silica and largely crystalline hafnia", "design": {"dopant": "Tl", "codopant": "Ti", "share": 25}, "added_cations_1e14_per_cm2": {"Ti": 1.81, "Tl": 5.44}, "method": "Learned potentials made this structure. NEP89 quenched the two films, and PET-MAD relaxed them, and then, with every mass set to 25 u, melted the middle of the stack at 5000 K, held it at 3200 K for 4.5 ps, cooled it to 1400 K in 9 ps and then to 100 K, and relaxed it. r²SCAN at 500 eV (PAW, Γ point, dipole correction) then relaxed it for up to 12 steps, towards 0.12 eV/Å. Atoms tagged 0 stayed where the potentials put them, and those tagged 2 moved as one body. The undoped stacks' and crystalline oxides' values were calculated beforehand in the DFT code, with the same PAW files. A threshold shift is the vacuum step of a blank, which is the same stack with a layer of HfO₂, less this stack's.", "check_against_measurements": "This method missed its check: for six elements, differences between mean shifts were 0.32 V off, where 0.25 was allowed and predicting no change gives 0.44. That supports a large change's direction, and not its size. The other quantities are unchecked. Measured with Ti alone, in other stacks: about +0.25 V for 1 nm of its oxide (Maeng et al., Applied Physics Letters 96, 082905, 2010). No measured shift was compared for Tl.", "limits": "There is no silicon channel, gate metal or fixed charge, and the layer was put at the interface by hand. The potentials have no explicit long-range electrostatics. PET-MAD's energies favour large dipoles more than r²SCAN's do, so it probably exaggerates differences between layers. The slab's free faces can set its gap. The melt's height is fixed by an assumed volume for each oxide, which the added thickness mostly repeats.", "note": "This is one small glass. Its step scatters from glass to glass by 0.6 to 1.2 V, depending on the layer, so only the mean of many is a prediction. A state's shares are as the DFT code divides it among the atoms, and another division would give other shares.", "zero_of_the_shifts": "The blank only adds HfO₂ to HfO₂, which should shift nothing, yet its vacuum step lies 0.26 ± 0.05 V from that of the stack with no layer, for an unknown cause. So the zero of these shifts is unsure by about that much, and those from the blank were mostly more negative than the measured ones.", "threshold_shift_of_all_cells_V": {"mean": -0.962, "standard_error": 0.072, "cells": 125, "mean_from_the_stack_with_no_layer": -0.69}, "r2SCAN": {"vacuum_step_hafnia_less_silica_eV": -0.487, "slab_gap_eV": 3.114, "highest_filled_state_shares": {"O": 0.59, "Si": 0.01, "Hf": 0.03, "Ti": 0.0, "Tl": 0.37}, "lowest_empty_state_shares": {"O": 0.19, "Si": 0.0, "Hf": 0.04, "Ti": 0.76, "Tl": 0.01}, "threshold_shift_V": -0.478, "largest_force_left_eV_per_angstrom": 0.119, "dopants": {"Ti": {"effective_coordination_number": 4.96, "oxygen_bond_angstrom": 1.938, "share_of_its_oxygens_on_Si": 0.0, "share_of_its_oxygens_on_Hf": 1.0}, "Tl": {"effective_coordination_number": 3.06, "oxygen_bond_angstrom": 2.565, "share_of_its_oxygens_on_Si": 0.47, "share_of_its_oxygens_on_Hf": 0.63}}, "Si_O_Si_bridges": 45, "oxygens_on_one_Si": 6, "O_O_bonds": 0}, "HSE06_on_that_structure": {"vacuum_step_hafnia_less_silica_eV": -0.547, "slab_gap_eV": 4.041}, "structure_from_the_learned_potentials": {"cell_angstrom": [10.5, 10.5, 29.0], "elements": "O Si Si Si O O O Si O O O O O O O Si O O Si Si O O Si O O Si O O Si O Si O Si O Si O O O Si O O O O O Si Si O O O Si O O O O Si O O Si O O O O O Si O Si O Si Si Si O O O O Hf O O O Hf Hf O Hf O Hf Hf O O Hf O O O O Hf O O O O Hf Hf O O O Hf O O Hf O O O O Hf O Hf Hf O O Hf Hf Hf O O O O O O O O O Hf O O Hf Hf Hf Hf O O O O Hf O O O O Ti O Tl Tl O Tl O Tl Tl Ti O O Tl O O", "tags": "000101011001010100111011011100010111100000010000100101010111101011000101121212111112222212121112122222221121222112121211212212111121221211222111111111111111111", "positions_angstrom": [[7.743, 0.365, 5.579], [9.655, 6.299, 8.198], [7.18, 1.645, 6.454], [8.104, 6.41, 10.979], [1.966, 5.513, 5.782], [2.38, 3.546, 9.622], [10.245, 7.582, 7.413], [2.272, 9.032, 10.377], [9.007, 10.128, 12.186], [6.762, 8.245, 5.385], [7.498, 1.3, 8.033], [1.517, 1.795, 11.111], [8.402, 5.485, 7.548], [6.241, 9.926, 12.191], [0.429, 5.288, 8.12], [0.108, 9.923, 12.512], [3.124, 0.401, 6.806], [3.268, 7.054, 7.544], [1.454, 7.874, 14.393], [2.3, 6.401, 11.886], [6.575, 5.742, 11.021], [9.973, 4.476, 5.828], [5.072, 6.379, 11.161], [5.138, 7.634, 12.151], [5.882, 6.712, 7.372], [10.13, 4.782, 12.775], [7.904, 7.883, 11.616], [7.5, 10.07, 10.047], [1.796, 0.036, 7.676], [5.55, 1.588, 6.255], [4.544, 6.226, 8.13], [2.168, 7.397, 10.599], [3.195, 3.532, 8.222], [8.991, 6.663, 9.639], [1.104, 2.198, 12.639], [2.333, 2.839, 13.417], [10.288, 3.173, 12.574], [1.057, 1.199, 8.57], [6.973, 10.341, 8.581], [4.412, 6.795, 5.246], [4.245, 4.676, 7.748], [9.366, 8.758, 5.394], [4.045, 2.17, 8.331], [2.462, 7.315, 13.21], [7.913, 9.271, 5.974], [8.308, 4.665, 6.15], [7.144, 5.593, 5.347], [2.264, 9.379, 8.721], [9.636, 4.969, 14.269], [2.872, 6.86, 5.966], [5.365, 10.351, 8.223], [4.689, 6.692, 9.64], [7.734, 9.245, 7.623], [3.616, 9.555, 11.25], [6.051, 6.814, 5.76], [10.147, 3.122, 9.666], [7.751, 3.126, 6.124], [7.663, 9.481, 11.549], [5.687, 7.858, 16.317], [4.431, 9.543, 13.954], [0.335, 8.77, 13.616], [1.903, 3.441, 7.21], [8.927, 5.34, 11.841], [0.908, 4.65, 6.687], [3.74, 5.544, 11.712], [4.769, 9.203, 12.429], [0.64, 10.018, 6.705], [0.274, 8.526, 6.214], [4.538, 0.976, 7.373], [1.055, 2.444, 9.668], [1.712, 7.989, 5.576], [0.93, 9.598, 11.134], [0.744, 6.713, 15.19], [2.151, 5.791, 21.933], [9.874, 2.167, 19.622], [10.124, 2.296, 21.727], [8.368, 9.535, 18.08], [2.152, 9.292, 21.936], [4.666, 9.296, 19.612], [1.884, 4.101, 18.303], [3.027, 5.931, 18.116], [9.922, 5.59, 16.198], [0.73, 0.532, 20.082], [3.618, 9.29, 23.333], [6.282, 0.547, 22.232], [7.397, 2.299, 21.934], [4.869, 5.797, 21.749], [6.282, 7.545, 22.232], [0.751, 7.542, 20.112], [4.912, 0.544, 23.706], [3.152, 2.534, 18.016], [7.728, 4.047, 23.75], [9.881, 9.259, 19.551], [8.741, 4.138, 19.587], [0.742, 4.006, 20.002], [7.394, 9.297, 21.937], [3.395, 8.821, 17.997], [3.617, 2.29, 23.334], [8.874, 2.296, 23.314], [10.166, 7.546, 23.681], [7.726, 0.548, 23.749], [10.123, 5.795, 21.726], [3.616, 5.791, 23.331], [4.869, 9.296, 21.75], [3.306, 0.42, 16.53], [2.092, 0.542, 18.192], [2.469, 7.54, 23.75], [6.018, 0.559, 20.139], [2.47, 4.041, 23.749], [4.913, 7.542, 23.707], [1.038, 0.541, 22.214], [5.999, 4.013, 20.091], [9.815, 5.867, 19.711], [1.037, 4.04, 22.212], [3.385, 7.524, 20.031], [2.469, 0.54, 23.754], [4.55, 2.396, 19.606], [8.874, 5.794, 23.314], [4.164, 9.178, 15.984], [2.422, 8.521, 15.474], [10.168, 4.042, 23.682], [8.681, 7.458, 19.478], [10.165, 0.545, 23.682], [4.913, 4.044, 23.708], [6.189, 5.693, 18.118], [4.87, 2.297, 21.751], [8.361, 1.983, 18.181], [8.438, 6.966, 16.644], [4.674, 5.804, 19.576], [0.667, 2.056, 18.079], [2.152, 2.289, 21.936], [7.235, 3.863, 18.273], [1.037, 7.542, 22.212], [8.873, 9.295, 23.314], [7.09, 7.793, 17.866], [7.396, 5.796, 21.935], [5.901, 2.274, 18.09], [8.4, 4.278, 16.715], [7.727, 7.545, 23.748], [6.282, 4.046, 22.232], [10.122, 9.295, 21.727], [3.48, 0.537, 19.648], [0.437, 6.027, 18.088], [8.691, 0.456, 20.062], [7.327, 0.499, 18.722], [1.002, 4.167, 16.458], [9.828, 2.171, 15.813], [6.594, 5.953, 15.063], [3.499, 4.149, 19.836], [8.166, 2.685, 10.63], [5.915, 9.71, 18.038], [4.12, 2.649, 11.753], [4.574, 2.27, 15.849], [2.126, 7.54, 18.67], [5.96, 7.642, 19.88], [0.917, 9.248, 18.201], [2.779, 4.839, 14.934], [0.591, 0.778, 13.247], [1.03, 5.445, 12.185]]}, "structure_after_r2SCAN": {"cell_angstrom": [10.5, 10.5, 29.0], "elements": "O Si Si Si O O O Si O O O O O O O Si O O Si Si O O Si O O Si O O Si O Si O Si O Si O O O Si O O O O O Si Si O O O Si O O O O Si O O Si O O O O O Si O Si O Si Si Si O O O O Hf O O O Hf Hf O Hf O Hf Hf O O Hf O O O O Hf O O O O Hf Hf O O O Hf O O Hf O O O O Hf O Hf Hf O O Hf Hf Hf O O O O O O O O O Hf O O Hf Hf Hf Hf O O O O Hf O O O O Ti O Tl Tl O Tl O Tl Tl Ti O O Tl O O", "tags": "000101011001010100111011011100010111100000010000100101010111101011000101121212111112222212121112122222221121222112121211212212111121221211222111111111111111111", "positions_angstrom": [[7.743, 0.365, 5.579], [9.655, 6.299, 8.198], [7.18, 1.645, 6.454], [8.103, 6.394, 10.948], [1.966, 5.513, 5.782], [2.376, 3.545, 9.614], [10.245, 7.582, 7.413], [2.266, 9.004, 10.356], [8.994, 10.123, 12.144], [6.762, 8.245, 5.385], [7.498, 1.3, 8.033], [1.523, 1.77, 11.093], [8.402, 5.485, 7.548], [6.236, 9.901, 12.175], [0.429, 5.288, 8.12], [0.089, 9.887, 12.466], [3.124, 0.401, 6.806], [3.268, 7.054, 7.544], [1.429, 7.848, 14.31], [2.306, 6.372, 11.836], [6.578, 5.729, 10.988], [9.973, 4.476, 5.828], [5.073, 6.362, 11.148], [5.129, 7.619, 12.13], [5.882, 6.712, 7.372], [10.134, 4.755, 12.692], [7.908, 7.85, 11.626], [7.486, 10.026, 10.036], [1.796, 0.036, 7.676], [5.55, 1.588, 6.255], [4.544, 6.226, 8.13], [2.166, 7.366, 10.547], [3.195, 3.532, 8.222], [8.976, 6.709, 9.61], [1.106, 2.152, 12.626], [2.338, 2.777, 13.406], [10.299, 3.139, 12.55], [1.057, 1.199, 8.57], [6.973, 10.341, 8.581], [4.412, 6.795, 5.246], [4.245, 4.676, 7.748], [9.366, 8.758, 5.394], [4.045, 2.17, 8.331], [2.461, 7.308, 13.142], [7.913, 9.271, 5.974], [8.308, 4.665, 6.15], [7.144, 5.593, 5.347], [2.264, 9.379, 8.721], [9.568, 5.014, 14.146], [2.872, 6.86, 5.966], [5.365, 10.351, 8.223], [4.699, 6.702, 9.631], [7.734, 9.245, 7.623], [3.617, 9.531, 11.196], [6.051, 6.814, 5.76], [10.153, 3.124, 9.65], [7.751, 3.126, 6.124], [7.655, 9.449, 11.54], [5.627, 7.859, 16.17], [4.38, 9.577, 13.88], [0.273, 8.693, 13.53], [1.903, 3.441, 7.21], [8.952, 5.266, 11.7], [0.908, 4.65, 6.687], [3.746, 5.517, 11.674], [4.754, 9.191, 12.383], [0.64, 10.018, 6.705], [0.274, 8.526, 6.214], [4.538, 0.976, 7.373], [1.061, 2.44, 9.667], [1.712, 7.989, 5.576], [0.918, 9.568, 11.095], [0.77, 6.65, 15.093], [2.047, 5.808, 21.779], [9.776, 2.192, 19.473], [10.02, 2.313, 21.572], [8.297, 9.548, 17.931], [2.048, 9.308, 21.782], [4.58, 9.321, 19.472], [1.787, 4.122, 18.178], [2.949, 5.954, 17.961], [9.851, 5.605, 16.081], [0.635, 0.545, 19.921], [3.513, 9.307, 23.179], [6.178, 0.564, 22.077], [7.293, 2.315, 21.78], [4.765, 5.813, 21.595], [6.178, 7.562, 22.077], [0.647, 7.555, 19.958], [4.808, 0.561, 23.552], [3.041, 2.55, 17.883], [7.624, 4.064, 23.596], [9.8, 9.277, 19.396], [8.635, 4.164, 19.431], [0.636, 4.013, 19.855], [7.29, 9.314, 21.782], [3.328, 8.822, 17.875], [3.513, 2.307, 23.179], [8.77, 2.312, 23.16], [10.062, 7.562, 23.526], [7.622, 0.565, 23.595], [10.019, 5.811, 21.572], [3.512, 5.807, 23.177], [4.765, 9.313, 21.596], [3.269, 0.439, 16.429], [2.002, 0.576, 18.057], [2.365, 7.557, 23.595], [5.923, 0.572, 19.977], [2.365, 4.057, 23.595], [4.809, 7.559, 23.552], [0.934, 0.557, 22.06], [5.893, 4.038, 19.93], [9.713, 5.882, 19.572], [0.933, 4.057, 22.057], [3.284, 7.532, 19.907], [2.365, 0.557, 23.6], [4.45, 2.418, 19.453], [8.77, 5.811, 23.159], [4.104, 9.193, 15.903], [2.343, 8.576, 15.378], [10.064, 4.059, 23.528], [8.585, 7.463, 19.321], [10.061, 0.562, 23.528], [4.809, 4.061, 23.553], [6.107, 5.714, 17.964], [4.766, 2.314, 21.596], [8.262, 2.008, 18.042], [8.37, 6.98, 16.493], [4.585, 5.818, 19.423], [0.554, 2.065, 17.93], [2.048, 2.306, 21.781], [7.138, 3.888, 18.12], [0.933, 7.558, 22.057], [8.769, 9.312, 23.16], [7.013, 7.809, 17.72], [7.292, 5.813, 21.78], [5.793, 2.312, 17.93], [8.317, 4.289, 16.562], [7.623, 7.562, 23.594], [6.178, 4.063, 22.078], [10.018, 9.312, 21.572], [3.391, 0.554, 19.495], [0.351, 6.017, 17.954], [8.597, 0.47, 19.912], [7.246, 0.51, 18.576], [0.905, 4.151, 16.324], [9.654, 2.194, 15.686], [6.572, 6.002, 14.874], [3.394, 4.176, 19.685], [8.194, 2.633, 10.644], [5.831, 9.724, 17.878], [4.125, 2.584, 11.797], [4.535, 2.24, 15.686], [2.043, 7.553, 18.543], [5.862, 7.659, 19.714], [0.844, 9.258, 18.062], [2.751, 4.862, 14.946], [0.588, 0.727, 13.214], [1.045, 5.404, 12.125]]}, "run_times": ["melt and quench of 2 cells with the learned potential PET-MAD, 64 runs (159 atoms): 1,997 to 5,311 s each on 4 vCPUs (AMD EPYC, Intel Xeon).", "r²SCAN relaxation, 125 runs (159 atoms): 112 to 1,273 s each on 16 vCPUs (AMD EPYC, Intel Xeon).", "HSE06 single point, 4 runs (159 atoms): 459 to 720 s each on 16 vCPUs (AMD EPYC)."]}